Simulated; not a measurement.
{"formula": "K2CeUO6", "space_group": "Fm-3m", "property": "effective masses", "method": {"name": "r²SCAN without spin–orbit coupling or phonons, as the bare bands' conductivity masses, averaged over each edge's carriers at 300 K", "program": "The DFT code and BoltzTraP2 26.3.1"}, "notes": ["The distance to the next band is the least at one k-point, among the states within 0.1 eV of the edge.", "A density-of-states mass gives the effective density of states at 300 K, and can lie under the conductivity mass where a band isn't parabolic.", "Values are capped at 50 mₑ. A heavier mass is only rough, and the interpolation's noise can make it far too light.", "In reality an actinide's 5f bands are much changed by spin–orbit coupling and by correlation, which are left out, so the figures for any edge that is made of them are only a rough guide.", "The remaining notes are on the crystal's structure and ground state.", "Where empty 5f levels set the gap, that in r²SCAN can be far narrower than a hybrid functional's, and we haven't tested it against measurement.", "With spin–orbit coupling a gap in r²SCAN is usually too narrow, so it needn't be nearer the real one than the gap without."], "caution": "Some of these results are doubtful; see the notes after them.", "values": {"electron_mass_mₑ": "over 50", "electron_density_of_states_mass_mₑ": 34, "effective_density_of_conduction_states_at_300_K_per_cm3": 5e+21, "conduction_bottom_at": "Γ", "distance_to_the_next_conduction_band_eV": 0.1, "hole_mass_mₑ": 1.1, "hole_density_of_states_mass_mₑ": 3.4, "effective_density_of_valence_states_at_300_K_per_cm3": 1.6e+20, "valence_top_at": "Γ", "distance_to_the_next_valence_band_eV": 0.0}, "structure": {"cell": {"a": 8.646}, "sites": [["K", "8c", 0.25, 0.25, 0.25], ["Ce", "4a", 0, 0, 0], ["U", "4b", 0.5, 0.5, 0.5], ["O", "24e", 0.2594, 0, 0]], "relaxed_in": "r²SCAN", "starting_structure": "a calculated one from the Alexandria database"}, "ground_state": {"method": "r²SCAN", "program": "dft", "energy_above_hull_meV_per_atom": 32, "magnetic_order": "none"}, "notes_on_the_results": {"notes": ["Electrons, whose edge lies at Γ: 400 mₑ in all directions. Their density-of-states mass, with all bands and valleys, is 34.2 mₑ. At the edge's own wavevector, the next band lies 0.14 eV higher. Among the states within 0.1 eV of the edge, that vertical distance falls to about 0.10 eV.", "Three bands meet at the valence top, to within 5 meV.", "The conduction band may be cerium's 4f, which r²SCAN misplaces."], "on_the_method": {"known_error": "We have no test on bands as narrow as its electrons', whose masses depend strongly on the functional, and whose real carriers often hop as small polarons."}}, "run_times": {"this_property": ["r²SCAN single point with band energies, 3 runs (10 atoms, 4×4×4 k-mesh): from 11 s (bands at 20 k-points) to 16 s (bands at 105 k-points) on 4 vCPUs (Intel Xeon), summing to 40 s.", "r²SCAN single point with band energies, 3 runs (10 atoms, 4×4×4 k-mesh): from 5 s (bands at 204 k-points) to 11 s (bands at 320 k-points) on 16 vCPUs (Intel Xeon), summing to 24 s.", "BoltzTraP2, band interpolation and Boltzmann transport (10 atoms, 14 bands, 429 irreducible k-points): 17 s on 4 vCPUs (AMD EPYC).", "Together these used 10 vCPU-minutes."]}}